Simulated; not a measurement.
{"step": "CH3NH* → CH2NH* + H*", "face": "RuAl(110)", "about": "Part of a network of reactions for the thermal atomic layer deposition of RuAl on itself. The slab was cut from the crystal at rev-vdW-DF2's lattice (a = 2.993 Å), and is 6.3 Å thick, with its lowest 50% of atoms held and Al and Ru outermost. In rev-vdW-DF2 its surface energy is 42% above that of the lowest face that was tried, (100), at chemical potentials midway between those of the film's equilibria with its two neighbouring solids. In rev-vdW-DF2's tests of this slab with Cl, CO and an adatom, a finer k-mesh than the energies' moved an energy of adsorption by up to 0.007 eV (0.4%), a wider cell (where the site was the same) by 0.01 eV (0.6%), and more held layers by 0.05 eV (2.7%), where the percentages are of those energies' mean size. The clean slab has no moment in rev-vdW-DF2, but r²SCAN+rVV10 has a magnetic state that is 1 meV an atom lower, which isn't used.", "method": "Plane-wave PAW DFT in our DFT code. rev-vdW-DF2 made the structures and vibrations, from starts that learned potentials proposed, and r²SCAN+rVV10, optB88-vdW and RPBE are single points on those structures. optB88-vdW is close kin to rev-vdW-DF2, so their agreement shows little, and RPBE has no dispersion, so it binds large fragments too weakly. A star marks what is adsorbed. Each fragment is alone in its cell on a clean face, where a film that grows is crowded and rough. Energies are electronic, with no zero-point energy unless they say so. The slab is Al32Ru32, with its lowest 32 atoms held, in a cell of 1.01 nm² by 22.5 Å, with a dipole correction. Its k-mesh is 2×2 shifted for structures and 3×3 for energies, which are extrapolated from a Gaussian smearing of 0.2 eV. Each energy had a search for lower electronic states. rev-vdW-DF2's also tested for a magnet, and the other methods have spin only where it found one. Wavenumbers are with the slab held still, so by the reduced mass the stretch of a bond to one of its atoms is too low, by up to about half where that atom is much the lighter. Reactants and products are each at their lowest found, and apart, from runs that aren't among those timed here. Atoms count as bonded within 1.22 times the sum of their covalent radii plus 0.1 Å, and hollows of different stacking aren't told apart.", "search": "The learned potential PET-MAD began 18 scans and 40 guesses with the bonds half made, and refined the lowest, which it also tried at 24 other places. Another learned potential climbed from 32 copies of the lowest tops. DFT tried 4 of the lowest paths, and a lower one may exist. Moves between sites and conformers are taken to be faster than the step. One calculator jumped between all these structures, which is the likely cause of any warning on its trajectory's energy.", "known_errors": ["Against 15 barriers of small molecules on Ru, Rh, Ir and NiAl, derived from measurements (three are those of functionals that match molecular beams, one of them RPBE), the mean absolute error was 0.41 eV (46% of the mean size) in rev-vdW-DF2, 0.50 (55%) in r²SCAN+rVV10, 0.35 (39%) in optB88-vdW and 0.16 (18%) in RPBE. On average rev-vdW-DF2 put the 7 from the gas 0.56 eV (77%) too low, the 5 splittings on the surface 0.29 eV (31%) too low and the 3 recombinations 0.28 eV (22%) too high. In rev-vdW-DF2, 29 differences between them of over 0.2 eV (0.87 on average) were 58% off, and 86% had the right sign. So rev-vdW-DF2 missed our pass mark (0.2 eV and 25%, with differences under 50% off and 85% right in sign). RPBE met it. Trends between faces are barely tested. No measured case had a halogen, a precursor or a large ligand, or was on Mo or a silicide.", "A random 162 steps were searched again on PET-MAD alone, about three times as hard and from another seed. In rev-vdW-DF2 its top was over 0.1 eV lower (about 14% of a typical barrier) in 24, and that much higher in 11. Only 10 of the lower ones were converged saddles that lead to the products, and those were at most 0.5 eV lower.", "As a test of the program alone, VASP made r²SCAN+rVV10 single points on the same structures for 1099 steps of smaller fragments without spin. Its barriers differed from our DFT code's by a mean 0.004 eV (0.6% of their mean size), and by at most 0.03."], "outcome": "The top is a saddle that was converged on DFT's forces, with a negative curvature along its mode. DFT relaxations from its two sides gave the structures before and after it. Those could stop at 0.05 eV/Å, so either may be a shelf and no true minimum.", "top_above_the_reactants_eV": {"rev-vdW-DF2": 0.47, "r²SCAN+rVV10": 0.47, "optB88-vdW": 0.54, "RPBE": 0.69, "range": "0.22 eV, 41% of their mean size (0.07 eV without RPBE)"}, "reaction_energy_eV": {"rev-vdW-DF2": -0.44, "r²SCAN+rVV10": -0.59, "optB88-vdW": -0.3, "RPBE": -0.16, "range": "0.43 eV, 115% of their mean size (0.29 eV without RPBE)", "signs": "agree"}, "rates": {"about": "By transition-state theory, at kT/h over the highest in free energy of the top and the two sides, with no tunnelling, diffusion or count of equivalent paths. Where two fragments meet, a constant is per site, and is to be multiplied by both coverages. The adsorbate's atoms vibrate harmonically on a rigid slab, with imaginary modes and those under 50 cm⁻¹ raised to that, which understates the entropy of what is loosely bound.", "°C": [200, 300, 400], "forward": {"rev-vdW-DF2_zero_point_change_to_the_top_eV": -0.16, "rev-vdW-DF2_prefactor_over_the_top_at_300_°C_per_s": "2.2e+12", "log10_rate_constant_per_s": {"rev-vdW-DF2": [9.0, 9.6, 10.1], "r²SCAN+rVV10": [9.0, 9.6, 10.1], "optB88-vdW": [8.2, 9.0, 9.5], "RPBE": [6.7, 7.7, 8.4], "range": [2.3, 1.9, 1.7], "range_without_RPBE": [0.8, 0.6, 0.6]}}, "backward": {"rev-vdW-DF2_zero_point_change_to_the_top_eV": 0.04, "rev-vdW-DF2_prefactor_over_the_top_at_300_°C_per_s": "1.2e+13", "log10_rate_constant_per_s": {"rev-vdW-DF2": [2.9, 4.7, 6.0], "r²SCAN+rVV10": [1.4, 3.5, 4.9], "optB88-vdW": [3.6, 5.3, 6.5], "RPBE": [3.6, 5.3, 6.5], "range": [2.2, 1.8, 1.6], "range_without_RPBE": [2.2, 1.8, 1.6]}}}, "in_rev-vdW-DF2": {"apart": {"CH3NH*": "N to 2 Ru", "CH2NH*": "C to 2 Ru; H to 1 Ru; N to 1 Al and 1 Ru", "H*": "H to 2 Ru"}, "along_the_path": {"before": {"eV_against_the_top_on_the_structures_mesh": -0.41, "parting_C1–H4_Å": 1.12, "bonded": "N to 1 Al and 1 Ru"}, "top": {"eV_against_the_top_on_the_structures_mesh": 0.0, "parting_C1–H4_Å": 1.54, "bonded": "C to 1 Ru; H to 1 Ru; N to 1 Al and 1 Ru"}, "after": {"eV_against_the_top_on_the_structures_mesh": -0.66, "parting_C1–H4_Å": 2.56, "bonded": "C to 1 Ru; H to 2 Ru; N to 1 Al and 1 Ru"}}, "at_the_top": {"bonds_to_the_slab_Å": {"C1–Ru(s)": [2.25], "H4–Ru(s)": [1.65], "N5–Al(s)": [1.95], "N5–Ru(s)": [2.14]}, "own_bonds_Å": {"C1–H2": 1.1, "C1–H3": 1.11, "C1–N5": 1.46, "N5–H6": 1.03}, "bader_charge_e": -0.78, "bader_charges_e": {"C1": 0.19, "H2": 0.03, "H3": 0.02, "H4": -0.08, "N5": -1.29, "H6": 0.35}, "work_function_eV": {"clean": 4.91, "with_it": 4.44}, "d_band_centre_of_the_bonded_atoms_when_clean_eV": -0.83, "largest_move_of_a_slab_atom_Å": 0.17, "wavenumbers_cm-1": "842i 202 213 337 355 428 517 607 782 999 1096 1156 1245 1426 1898 2894 2975 3296", "structure_Å": "C1 0.00 0.00 2.11; H2 -0.70 0.72 2.55; H3 0.24 -0.76 2.87; H4 -0.65 -1.22 1.44; N5 1.22 0.59 1.58; H6 1.87 0.92 2.32; Ru(s) -0.90 -0.33 0.07; Al(s) 1.90 -0.45 0.07; Ru(s) 0.90 2.04 0.05"}}, "run_times": ["a search for a fragment's poses with the learned potential PET-MAD (70 atoms): 141 s on 16 vCPUs (Intel Xeon).", "a search for a step's saddles with the learned potential PET-MAD (70 atoms): 532 s on 16 vCPUs (AMD EPYC).", "rev-vdW-DF2 search for a saddle and its ends in our DFT code, with the learned potential PET-MAD choosing the steps, 2 runs (70 atoms): 376 to 380 s each on 16 vCPUs (AMD EPYC, Intel Xeon).", "rev-vdW-DF2 relaxation of a slab in our DFT code (64 atoms): 22 s on 16 vCPUs (AMD EPYC).", "rev-vdW-DF2 single point on a slab in our DFT code, with a search for lower electronic states, 3 runs (64 to 70 atoms): 40 to 566 s each on 16 vCPUs (Intel Xeon).", "r²SCAN+rVV10 single point on a slab in our DFT code, with a search for lower electronic states, 2 runs (64 to 70 atoms): 60 to 167 s each on 16 vCPUs (AMD EPYC, Intel Xeon).", "optB88-vdW single point on a slab in our DFT code, with a search for lower electronic states, 2 runs (64 to 70 atoms): 61 to 63 s each on 16 vCPUs (Intel Xeon).", "RPBE single point on a slab in our DFT code, with a search for lower electronic states, 2 runs (64 to 70 atoms): 22 to 39 s each on 16 vCPUs (Intel Xeon).", "searches for saddles and their ends with a learned potential, and not DFT (70 atoms): 19 s on one shared H100.", "rev-vdW-DF2 force constants of an adsorbate by finite differences in our DFT code (70 atoms): 396 s on 16 vCPUs (AMD EPYC)."]}